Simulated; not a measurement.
{"formula": "Tl2ThSe3", "space_group": "C2/m", "property": "orbital make-up of the electronic states", "method": {"name": "r²SCAN+rVV10, with Löwdin's projections of the states", "program": "our DFT code", "known_error": "In our tests on 61 crystals, our DFT code and VASP agreed within 0.05 eV on a centre and 1 point on a share nine times in ten, but another choice of orbitals often changes a share by 10 to 60% of itself, and typically moves a centre by 0.1 eV, or by 0.3 for an early metal's d and 0.7 for a metal's p."}, "notes": ["Our DFT code projects the states on free atoms' orbitals, made orthogonal by Löwdin's method, and our own script averages over energy, so counts and shares are approximate.", "A shell's centre is the mean energy of the middle 80% of its filled states, over all its element's atoms, and its marks are the means around their 10% and 90% points. Its count includes its share of the bonds, so a formally empty shell has one too.", "Energies are from the valence-band top, and states are counted down to −12 eV, or −17 for Tl 6s, Tl 6p, Th 6d and Se 4p. A shell may have gaps between its marks, so its centre is a mean and needn't be a level. Weight in a distant band can pull a mark far out, and the centre too.", "The shares of the highest filled and the lowest empty state are means over any states that are degenerate with them. Those within 0.3 eV can differ, since a flatter band nearby can outweigh that state.", "In reality the 5f states of Th are much changed by spin–orbit coupling and by correlation, which are left out, so their figures are only a rough guide.", "The rest of the states lies in shells that aren't named, such as most elements' outer s, or in no orbital, as between the atoms. Most metals' empty p shells aren't projected on, so their neighbours' counts and shares take in part of that weight.", "The d shell of Th is wide enough to take in part of the neighbours' states, so its weight in the filled states can be too high.", "The f shell of Th is empty in the free atom, so its count is mixed in from other states, and its weight in the filled states depends much on the projection.", "r²SCAN puts the empty f levels of Th too low, so their share of the lowest empty states can be too high.", "These states are calculated without spin–orbit coupling, which would split Se 4p, Th 5f, Th 6d and Tl 6p.", "The remaining notes are on the crystal's structure and ground state.", "The gap in r²SCAN+rVV10 is typically 20 to 30% too narrow, by our tests.", "With spin–orbit coupling a gap in r²SCAN+rVV10 is usually too narrow, so it needn't be nearer the real one than the gap without."], "structure": {"cell": {"a": 7.654, "b": 13.019, "c": 7.952, "beta": 107.73}, "sites": [["Tl", "2a", 0, 0, 0], ["Tl", "2d", 0, 0.5, 0.5], ["Tl", "4g", 0, 0.3472, 0], ["Th", "4h", 0, 0.1687, 0.5], ["Se", "4i", 0.2025, 0, 0.7075], ["Se", "8j", 0.2397, 0.185, 0.2758]], "relaxed_in": "r²SCAN+rVV10", "starting_structure": "a calculated one from the Alexandria database"}, "values": {"filled_shells": {"Tl 6s": {"electrons_per_atom": 1.9, "centre_eV": -4.23, "lower_mark_eV": -5.6, "upper_mark_eV": -0.6}, "Tl 6p": {"electrons_per_atom": 0.9, "centre_eV": null, "lower_mark_eV": null, "upper_mark_eV": -1.2}, "Th 6d": {"electrons_per_atom": 2.3, "centre_eV": null, "lower_mark_eV": null, "upper_mark_eV": -1.0}, "Th 5f": {"electrons_per_atom": 0.6, "centre_eV": -1.36, "lower_mark_eV": -3.5, "upper_mark_eV": -0.5}, "Se 4p": {"electrons_per_atom": 4.5, "centre_eV": -1.96, "lower_mark_eV": -3.8, "upper_mark_eV": -0.8}}, "shares_within_0.3_eV_of_the_valence_band_top_percent": {"Se 4p": 52, "Tl 6s": 28, "Th 6d": 11, "Th 5f": 5, "Tl 6p": 3, "the rest": 2}, "shares_within_0.3_eV_of_the_conduction_band_bottom_percent": {"Tl 6p": 37, "Th 5f": 32, "Th 6d": 17, "Se 4p": 5, "Tl 6s": 1, "the rest": 9}, "shares_of_the_highest_filled_state_percent": {"Se 4p": 62, "Tl 6s": 20, "Th 5f": 15, "the rest": 2}, "shares_of_the_lowest_empty_state_percent": {"Tl 6p": 53, "Th 5f": 26, "Th 6d": 5, "Se 4p": 4, "Tl 6s": 1, "the rest": 10}}, "ground_state": {"method": "r²SCAN+rVV10", "program": "our DFT code", "energy_above_hull_meV_per_atom": 0, "magnetic_order": "none"}, "notes_on_the_results": {"notes": ["Part of Tl 6p lies far down, among the s bands, which pull its lower mark down to −12.1 eV, and can pull its centre too, which comes out at −3.71 eV, so neither is given as a value.", "Part of Th 6d lies far down, among the s bands, which pull its lower mark down to −11.4 eV, and can pull its centre too, which comes out at −3.31 eV, so neither is given as a value."]}, "run_times": {"this_property": ["Our DFT code, r²SCAN+rVV10 single point with density of states (12 atoms, 4×4×4 k-mesh, 648-point k-mesh for the density of states): 91 s on 16 vCPUs (Intel Xeon)."]}}